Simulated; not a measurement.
{"reaction": "B(NEt2)3 → B(NHEt)(NEt2)2 + C2H4", "what": "Loss of an alkene from NEt2 in tris(diethylamino)borane, in the gas", "ligands": {"NEt2": "diethylamido", "NHEt": "ethylamido"}, "about": "Each species is calculated as one uncharged molecule in vacuum, in its lowest form found, whatever its form in a real solid, liquid or vapour. Molecules are chosen to fill series, and some have never been made.", "series": ["Loss of an alkene from NEt2 in M(NEt2)3, in the gas", "Loss of an alkene from X in BX3, in the gas", "Loss of an alkene from NEt2 in B(NEt2)Z2, in the gas"], "method": {"program": "The DFT code, in Gaussian basis sets, with all electrons and scalar relativity (X2C).", "structures": "Shapes, conformers and spins were searched with the learned potential OrbMol-v2. The lowest few of each spin were then relaxed in PBE0-D3(BJ), which also gave the harmonic vibrations. That used x2c-TZVPPall on C and H, and the energies' basis on other atoms.", "energies": "Single points on those structures, each with a search for lower electronic states, in x2c-TZVPPall (quadruple zeta from K on) with added diffuse functions, and with no counterpoise correction. Open shells are unrestricted, and so is a singlet where that lowers it. Each species has the spin that is lowest in ωB97M-V, which is the main method. ωB97M(2) is a double hybrid.", "CCSD(T)": "On restricted Hartree–Fock orbitals, in x2c-TZVPPall, plus MP2's change on going to x2c-QZVPPall with added diffuse functions. Hf to Hg instead have cc-pwCVTZ-PP and cc-pwCVQZ-PP, with core potentials. The valence is correlated, with any shells just under it, and the rest is frozen. It isn't extrapolated to a complete basis.", "thermal_terms": "An ideal gas at 1 bar, of rigid rotors with PBE0-D3(BJ)'s unscaled harmonic vibrations. The entropy of modes under about 100 cm⁻¹ is damped by Grimme's formula. Only one conformer counts, so entropies and free energies of floppy molecules are rough. All the methods share these terms, and the spin–orbit shift.", "charges_and_bond_orders": "Intrinsic charges and spin populations come from the DFT code's own form of intrinsic atomic orbitals, and bond orders are Wiberg–Mayer indices in similar orbitals.", "spin_orbit_coupling": "Only degenerate radicals' first-order lowering is counted, from their PBE0 orbitals, or for a free atom from the DFT code's built-in PBE atom."}, "check_against_measurements": "This kind of step is unchecked, as the check had no such case. On 16 measured enthalpies of reductive elimination (of H2, CH4, SiH4 or a halogen, mostly from groups 13 and 14), ωB97M-V is off by a mean of 11 kJ/mol (3.7%), and passes the marks that were set beforehand.", "check_of_the_search": "Of 139 random reactions that were searched again, with 2.5 times the effort and other random starts, 0 of 263 species and 2 of 32 saddles came out over 4 kJ/mol lower. The largest fall in a barrier was 41 kJ/mol (13%). The reaction enthalpies moved by a mean of 0.1 kJ/mol (0.04%). That leaves out 1 whose repeat hadn't ended.", "products_less_reactants": {"enthalpy_at_298_K_kJ_per_mol": {"ωB97M-V": 73.1, "PBE0-D3(BJ)": 84.5, "r²SCAN-D4": 76.4, "ωB97M(2)": 75.4, "CCSD(T)": 70.3}, "agreement": "The 5 values agree on its sign. They span 14 kJ/mol, or 19% of ωB97M-V's.", "its_parts_kJ_per_mol": {"ωB97M-V electronic energy": 83.8, "spin–orbit shift": 0.0, "PBE0-D3(BJ) zero-point energy": -13.9, "heating to 298 K": 3.3}, "PBE0-D3(BJ)_entropy_at_298_K_J_per_mol_K": 185, "ωB97M-V_Gibbs_energy_at_1_bar_kJ_per_mol": {"298 K": 18, "500 K": -21, "700 K": -61}, "D3(BJ)_dispersion's_part_of_PBE0's_value_kJ_per_mol": 17.3}, "barrier": {"path": "One step, in the reactant's spin, in which a hydrogen moves from the alkyl group's second carbon to the ligand's donor atom, whose bond to that group breaks. No other mechanism was searched, and one may be faster.", "search": "It's the lowest found in 48 tries with the learned potential OrbMol-v2, refined in PBE0-D3(BJ). Only the potential's own saddle, which lies close by, was followed downhill to both sides.", "check_against_measurements": "This kind of step is unchecked, as the check had no such case. A check on 9 measured activation energies (of β-hydride elimination from alkyls of B, Al and Ga, and of the decay of SiH4, Si2H6 and GeH4) missed its marks, as only 5 gave a saddle in PBE0. With ωB97M-V added for such saddles, 9 of the same cases give one, and ωB97M-V is off by a mean of 10 kJ/mol (6.3%), and most on Si2H6, whose saddle lies under its products. Its changes between like molecules are 83% off, and too few are clear for a verdict.", "from_the_separate_reactants_to_the_saddle_without_tunnelling": {"enthalpy_at_298_K_kJ_per_mol": {"ωB97M-V": 293.0, "PBE0-D3(BJ)": 290.9, "r²SCAN-D4": 285.9, "ωB97M(2)": 294.6, "CCSD(T)": 293.1}, "agreement": "The 5 values agree on its sign. They span 9 kJ/mol, or 3% of ωB97M-V's.", "its_parts_kJ_per_mol": {"ωB97M-V electronic energy": 305.3, "spin–orbit shift": 0.0, "PBE0-D3(BJ) zero-point energy": -11.0, "heating to 298 K": -1.2}, "PBE0-D3(BJ)_entropy_at_298_K_J_per_mol_K": 5, "ωB97M-V_Gibbs_energy_at_1_bar_kJ_per_mol": {"298 K": 292, "500 K": 290, "700 K": 287}, "D3(BJ)_dispersion's_part_of_PBE0's_value_kJ_per_mol": -4.1}, "saddle_in_PBE0-D3(BJ)": {"imaginary_wavenumber_cm⁻¹": 393, "breaking": [{"bond": "C–H", "length_Å": 1.848, "order": 0.2}, {"bond": "N–C", "length_Å": 1.592, "order": 0.8}], "forming": [{"bond": "N–H", "length_Å": 1.088, "order": 0.63}], "moving_hydrogen's_intrinsic_charge_e": 0.3, "centre's_intrinsic_charge_e": 0.37, "atoms_Å": "B 0.000 0.000 0.000; C -0.129 2.597 -2.546; C 0.606 1.346 -2.294; N -0.392 0.521 -1.369; C -1.314 -0.333 -2.142; C -0.708 -1.634 -2.615; H 0.376 3.495 -2.197; H -0.915 1.473 -1.309; H -0.515 2.720 -3.556; H 0.824 0.695 -3.146; H 1.508 1.454 -1.692; H -1.657 0.280 -2.982; H -2.182 -0.536 -1.512; H 0.143 -1.470 -3.277; H -1.453 -2.204 -3.172; H -0.375 -2.249 -1.776; C 2.595 -2.387 -0.471; C 2.220 -0.939 -0.741; N 1.339 -0.379 0.266; C 1.917 -0.244 1.593; C 3.183 0.595 1.618; H 3.216 -2.774 -1.282; H 3.160 -2.497 0.456; H 1.702 -3.012 -0.397; H 1.721 -0.875 -1.705; H 3.129 -0.337 -0.831; H 1.172 0.234 2.226; H 2.125 -1.225 2.039; H 4.014 0.114 1.101; H 3.493 0.758 2.651; H 3.010 1.568 1.154; C -2.246 -1.904 2.081; C -1.014 -1.015 2.050; N -1.033 -0.035 0.977; C -2.188 0.847 0.970; C -2.275 1.732 2.202; H -2.116 -2.686 2.831; H -2.403 -2.383 1.113; H -3.152 -1.354 2.339; H -0.894 -0.532 3.028; H -0.138 -1.645 1.906; H -2.139 1.492 0.093; H -3.112 0.266 0.873; H -2.408 1.153 3.118; H -1.370 2.334 2.306; H -3.125 2.410 2.114"}}, "rates": {"method": "Transition-state theory for this one path, with no tunnelling or recrossing. It's capped where the step or its reverse would outrun the collisions of hard spheres 5 Å across. It's the forward rate alone, in the high-pressure limit, so a small molecule at a reactor's pressure can be far slower, and a surface far faster. The rates aren't checked against measurements, and an error of 10 kJ/mol changes one 8-fold at 300 °C. The methods share their entropies, whose error can be tenfold too, and isn't in the spread.", "200 °C": {"log10_of_the_rate_per_s": {"ωB97M-V": -19.0, "PBE0-D3(BJ)": -18.8, "r²SCAN-D4": -18.2, "ωB97M(2)": -19.2, "CCSD(T)": -19.0}, "spread_across_methods_in_powers_of_ten": 1.0, "in_ωB97M-V": {"set_by": "the saddle", "ΔH_kJ_per_mol": 293, "log10_of_the_prefactor_of_exp(−ΔH/RT)_per_s": 13.3}}, "300 °C": {"log10_of_the_rate_per_s": {"ωB97M-V": -13.2, "PBE0-D3(BJ)": -13.0, "r²SCAN-D4": -12.6, "ωB97M(2)": -13.4, "CCSD(T)": -13.3}, "spread_across_methods_in_powers_of_ten": 0.8, "in_ωB97M-V": {"set_by": "the saddle", "ΔH_kJ_per_mol": 293, "log10_of_the_prefactor_of_exp(−ΔH/RT)_per_s": 13.4}}, "400 °C": {"log10_of_the_rate_per_s": {"ωB97M-V": -9.2, "PBE0-D3(BJ)": -9.0, "r²SCAN-D4": -8.6, "ωB97M(2)": -9.3, "CCSD(T)": -9.2}, "spread_across_methods_in_powers_of_ten": 0.7, "in_ωB97M-V": {"set_by": "the saddle", "ΔH_kJ_per_mol": 293, "log10_of_the_prefactor_of_exp(−ΔH/RT)_per_s": 13.5}}}, "species": [{"species": "B(NEt2)3", "name": "tris(diethylamino)borane", "formula": "C12H30BN3", "spin": "singlet", "starts_relaxed": {"by the learned potential": 60, "by DFT, until clearly higher": 2}, "in_PBE0-D3(BJ)": {"bonds_to_the_centre": [{"ligand": "NEt2", "count": 3, "distances_Å": {"B–N": 1.439}, "bond_order": 1.12, "relaxed_force_constant_N_per_m": 517, "ligand's_intrinsic_charge_e": -0.11}], "angles_degrees": {"N–B–N": [120]}, "centre's_charge_e": {"intrinsic": 0.34, "Bader": 2.24}, "dipole_moment_D": 0.0, "highest_filled_level_eV": -5.81, "orbital_gap_eV": 5.52, "zero_point_energy_kJ_per_mol": 1116.4, "entropy_at_298_K_J_per_mol_K": 601, "strongest_harmonic_infrared_bands_[cm⁻¹,km/mol]": [[1304, 392], [1468, 497], [1477, 242], [2995, 321], [3125, 365]], "atoms_Å": "B 0.000 0.000 0.000; C 0.049 2.443 -2.648; C 0.606 1.105 -2.185; N -0.311 0.349 -1.361; C -1.559 -0.036 -1.983; C -1.384 -0.946 -3.189; H 0.808 2.995 -3.205; H -0.257 3.049 -1.793; H -0.815 2.324 -3.304; H 0.924 0.528 -3.064; H 1.504 1.283 -1.594; H -2.146 0.843 -2.281; H -2.150 -0.559 -1.231; H -0.856 -0.449 -4.006; H -2.358 -1.258 -3.572; H -0.820 -1.841 -2.918; C 2.771 -2.304 -0.012; C 2.270 -0.964 -0.529; N 1.357 -0.298 0.374; C 1.886 0.052 1.674; C 3.052 1.027 1.616; H 3.398 -2.788 -0.764; H 3.370 -2.198 0.894; H 1.932 -2.967 0.213; H 1.741 -1.124 -1.468; H 3.134 -0.328 -0.766; H 1.076 0.505 2.244; H 2.196 -0.841 2.234; H 3.922 0.599 1.114; H 3.362 1.306 2.625; H 2.767 1.936 1.082; C -2.213 -1.969 2.051; C -1.030 -1.013 2.068; N -1.046 -0.052 0.987; C -2.173 0.854 0.954; C -2.274 1.747 2.181; H -2.110 -2.711 2.846; H -2.268 -2.496 1.096; H -3.162 -1.453 2.208; H -0.988 -0.515 3.046; H -0.110 -1.590 1.978; H -2.062 1.482 0.070; H -3.120 0.311 0.829; H -2.457 1.174 3.093; H -1.353 2.316 2.320; H -3.100 2.453 2.068"}}, {"species": "B(NHEt)(NEt2)2", "name": "bis(diethylamino)(ethylamino)borane", "formula": "C10H26BN3", "spin": "singlet", "starts_relaxed": {"by the learned potential": 52, "by DFT, until clearly higher": 2}, "in_PBE0-D3(BJ)": {"bonds_to_the_centre": [{"ligand": "NHEt", "count": 1, "distances_Å": {"B–N": 1.429}, "bond_order": 1.16, "relaxed_force_constant_N_per_m": 536, "ligand's_intrinsic_charge_e": -0.12}, {"ligand": "NEt2", "count": 2, "distances_Å": {"B–N": 1.441}, "bond_order": 1.1, "relaxed_force_constant_N_per_m": 515, "ligand's_intrinsic_charge_e": -0.13}], "angles_degrees": {"N–B–N": [119, 120, 121]}, "centre's_charge_e": {"intrinsic": 0.36, "Bader": 2.25}, "dipole_moment_D": 0.41, "highest_filled_level_eV": -5.71, "orbital_gap_eV": 5.48, "zero_point_energy_kJ_per_mol": 968.3, "entropy_at_298_K_J_per_mol_K": 568, "strongest_harmonic_infrared_bands_[cm⁻¹,km/mol]": [[1311, 201], [1474, 339], [1531, 343], [3120, 184], [3128, 182]], "atoms_Å": "B 0.000 0.000 0.000; C 2.543 -1.129 -2.354; C 1.131 -1.378 -1.854; N 0.522 -0.186 -1.317; H 2.979 -2.041 -2.770; H 2.551 -0.370 -3.141; H 3.183 -0.778 -1.542; H 1.152 -2.128 -1.062; H 0.530 -1.803 -2.670; H 0.612 0.614 -1.920; C -2.651 -2.365 0.605; C -1.229 -2.199 0.088; N -0.496 -1.134 0.738; C -0.316 -1.261 2.167; C 0.424 -2.524 2.579; H -3.173 -3.136 0.035; H -3.208 -1.430 0.508; H -2.672 -2.663 1.655; H -0.705 -3.160 0.176; H -1.268 -1.969 -0.977; H -1.275 -1.221 2.703; H 0.256 -0.395 2.499; H 1.392 -2.585 2.077; H -0.139 -3.428 2.338; H 0.596 -2.525 3.658; C -0.502 2.334 2.806; C -1.032 1.742 1.508; N -0.014 1.321 0.568; C 0.784 2.390 0.008; C 0.051 3.277 -0.991; H 0.158 1.633 3.321; H 0.058 3.255 2.637; H -1.330 2.576 3.474; H -1.700 2.477 1.038; H -1.656 0.876 1.729; H 1.656 1.942 -0.472; H 1.178 3.018 0.815; H -0.795 3.789 -0.530; H 0.720 4.042 -1.390; H -0.338 2.694 -1.829"}}, {"species": "C2H4", "name": "ethylene", "formula": "C2H4", "smiles": "C=C", "spin": "singlet"}], "run_times": ["search over shapes, conformers and spins, with the learned potential OrbMol-v2, 3 runs (6 to 46 atoms): 14 to 491 s each on 4 vCPUs (AMD EPYC).", "PBE0-D3(BJ) relaxations and vibrations, in the DFT code, 2 runs (40 to 46 atoms): 249 to 507 s each on 16 vCPUs (AMD EPYC, Intel Xeon).", "single points in four functionals, with PBE0's charges and bond orders, in the DFT code, 3 runs (40 to 46 atoms): 211 to 380 s each on 16 vCPUs (AMD EPYC, Intel Xeon).", "PBE0-D3(BJ) relaxations and vibrations, in the DFT code (6 atoms): 10 s on 4 vCPUs (AMD EPYC).", "single points in four functionals, with PBE0's charges and bond orders, in the DFT code (6 atoms): 17 s on 4 vCPUs (AMD EPYC).", "CCSD(T) in a triple-zeta basis, and MP2 in a quadruple-zeta one, in the DFT code, 3 runs (40 to 46 atoms): 83 to 182 s each on one H200.", "CCSD(T) in a triple-zeta basis, and MP2 in a quadruple-zeta one, in the DFT code (6 atoms): 5 s on 4 vCPUs (AMD EPYC).", "search for the saddle point, with the learned potential OrbMol-v2 (46 atoms): 1,731 s on 4 vCPUs (AMD EPYC).", "PBE0-D3(BJ) saddle search and vibrations, in the DFT code (46 atoms): 394 s on 16 vCPUs (AMD EPYC)."]}